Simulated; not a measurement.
{"formula": "ZnAu2F8", "space_group": "P2_1/c", "property": "phonon spectrum", "method": {"name": "harmonic phonons by finite displacements in r²SCAN", "program": "The DFT code for the forces and phonopy 4.13 for the interpolation, with our own scripts for the force constants and sums", "known_error": "In our tests of r²SCAN on insulators without moments, the highest optical frequency at Γ, without any longitudinal shift, was typically 1.3% from the measured one (91 crystals) and the entropy at 298 K 1.2% (62), with nine in ten within about 6 and 4%, but one soft polar mode was 30% too low."}, "notes": ["The force constants are from frozen waves at 8 distinct wavevectors, on a superlattice that is at least 11 Å across.", "The LO–TO splitting is from Born charges and ε∞ found by perturbation theory with r²SCAN.", "The optical frequencies at Γ are without the shift of the longitudinal modes.", "The sums over the modes are given whether or not the crystal survives to each temperature, and leave out anharmonicity and thermal expansion.", "An instability between the calculated wavevectors could be missed, as could a weak one to a uniform strain.", "The Debye temperature is that of a Debye spectrum with the same mean frequency, and can lie far from the usual one, which rests on the sound waves.", "The dispersion's lines are in the reciprocal axes of the conventional cell, and run from Γ up to the wave that doubles the primitive cell. A point with * is interpolated, which is least sure for the lowest branches, and can make a real mode imaginary. At ζ = 0 the longitudinal modes have their shift for that direction.", "Wavevectors q are in the reciprocal axes of the conventional cell.", "The values leave out spin–orbit coupling.", "The remaining notes are on the crystal's structure and ground state.", "In our tests on compounds of Rh, Ir, Pd, Pt or Au with oxygen or a halogen, the gap in r²SCAN was typically 30 to 50% narrower than HSE06's, which may itself be too wide."], "caution": "The crystal's structure or ground state is in some doubt; see the notes after the results.", "values": {"has_imaginary_modes": false, "highest_frequency_cm-1": 649, "optical_frequencies_at_gamma_cm-1": [34, 53, 53, 61, 66, 70, 70, 70, 74, 77, 94, 98, 103, 109, 125, 126, 130, 144, 152, 159, 170, 171, 177, 183, 195, 197, 199, 214, 217, 218, 222, 232, 245, 248, 251, 253, 263, 283, 286, 287, 290, 308, 309, 321, 323, 347, 350, 522, 522, 531, 535, 547, 547, 556, 569, 576, 594, 598, 607, 609, 614, 616, 647], "highest_longitudinal_frequency_at_gamma_cm-1": 649, "frequencies_at_zone_boundary_cm-1": {"q = (0, 0, 1/2)": [24, 24, 33, 33, 44, 44, 57, 57, 65, 65, 81, 81, 91, 91, 100, 100, 123, 123, 125, 125, 143, 143, 168, 168, 178, 178, 182, 182, 204, 204, 218, 218, 220, 220, 241, 241, 251, 251, 260, 260, 271, 271, 302, 302, 307, 307, 323, 323, 348, 348, 523, 523, 532, 532, 549, 549, 574, 574, 590, 590, 607, 607, 611, 611, 644, 644], "q = (0, 1/2, 0)": [31, 31, 39, 39, 57, 57, 64, 64, 69, 69, 77, 77, 86, 86, 103, 103, 115, 115, 131, 131, 140, 140, 167, 167, 180, 180, 187, 187, 204, 204, 214, 214, 228, 228, 241, 241, 253, 253, 258, 258, 275, 275, 300, 300, 307, 307, 319, 319, 359, 359, 522, 522, 534, 534, 552, 552, 559, 559, 584, 584, 604, 604, 611, 611, 626, 626], "q = (0, 1/2, 1/2)": [32, 32, 43, 43, 57, 57, 63, 63, 63, 63, 79, 79, 81, 81, 107, 107, 113, 113, 135, 135, 144, 144, 167, 167, 178, 178, 184, 184, 203, 203, 221, 221, 223, 223, 245, 245, 249, 249, 254, 254, 287, 287, 290, 290, 310, 310, 317, 317, 358, 358, 522, 522, 535, 535, 555, 555, 560, 560, 589, 589, 603, 603, 613, 613, 621, 621], "q = (1/2, 0, 1/2)": [39, 39, 51, 51, 56, 56, 66, 66, 72, 72, 82, 82, 96, 96, 114, 114, 122, 122, 128, 128, 136, 136, 162, 162, 167, 167, 180, 180, 200, 200, 212, 212, 220, 220, 244, 244, 254, 254, 256, 256, 274, 274, 301, 301, 307, 307, 315, 315, 350, 350, 531, 531, 539, 539, 548, 548, 567, 567, 586, 586, 605, 605, 613, 613, 634, 634], "q = (1/2, 0, 0)": [39, 40, 43, 52, 53, 60, 65, 68, 70, 71, 87, 92, 96, 100, 101, 104, 112, 114, 124, 127, 149, 149, 161, 165, 171, 172, 180, 181, 196, 200, 208, 212, 220, 227, 231, 241, 245, 258, 260, 274, 279, 283, 285, 287, 308, 314, 315, 316, 350, 352, 524, 534, 540, 543, 544, 556, 558, 570, 574, 589, 598, 606, 611, 618, 625, 647], "q = (1/2, 1/2, 0)": [44, 44, 60, 60, 62, 62, 68, 68, 74, 74, 81, 81, 105, 105, 111, 111, 113, 113, 128, 128, 138, 138, 161, 161, 173, 173, 185, 185, 204, 204, 206, 206, 227, 227, 246, 246, 252, 252, 259, 259, 276, 276, 300, 300, 306, 306, 313, 313, 349, 349, 529, 529, 544, 544, 552, 552, 557, 557, 579, 579, 602, 602, 615, 615, 626, 626], "q = (1/2, 1/2, 1/2)": [46, 46, 52, 52, 62, 62, 72, 72, 76, 76, 84, 84, 98, 98, 111, 111, 116, 116, 132, 132, 138, 138, 165, 165, 169, 169, 182, 182, 201, 201, 206, 206, 227, 227, 251, 251, 255, 255, 256, 256, 281, 281, 291, 291, 310, 310, 311, 311, 349, 349, 529, 529, 539, 539, 552, 552, 560, 560, 588, 588, 600, 600, 615, 615, 622, 622]}, "dispersion_cm-1": {"(ζ, 0, 0)": {"ζ = 0": [0, 0, 0, 34, 53, 54, 61, 66, 70, 70, 70, 77, 78, 94, 98, 105, 109, 125, 126, 130, 144, 154, 159, 170, 171, 178, 195, 197, 199, 201, 215, 217, 218, 222, 232, 245, 248, 251, 253, 263, 283, 287, 287, 290, 308, 312, 321, 323, 349, 350, 522, 522, 531, 538, 547, 547, 569, 575, 594, 598, 602, 607, 609, 614, 639, 647], "ζ = 1/4*": [21, 29, 33, 52, 54, 55, 58, 67, 67, 71, 80, 88, 90, 95, 104, 106, 113, 117, 127, 136, 139, 139, 163, 165, 168, 180, 186, 191, 196, 206, 208, 215, 217, 226, 238, 246, 247, 254, 258, 259, 270, 277, 300, 302, 304, 309, 317, 320, 350, 350, 524, 526, 534, 537, 545, 549, 567, 574, 588, 590, 606, 608, 610, 616, 632, 643], "ζ = 1/2": [39, 40, 43, 52, 53, 60, 65, 68, 70, 71, 87, 92, 96, 100, 101, 104, 112, 114, 124, 127, 149, 149, 161, 165, 171, 172, 180, 181, 196, 200, 208, 212, 220, 227, 231, 241, 245, 258, 260, 274, 279, 283, 285, 287, 308, 314, 315, 316, 350, 352, 524, 534, 540, 543, 544, 556, 558, 570, 574, 589, 598, 606, 611, 618, 625, 647]}, "(0, ζ, 0)": {"ζ = 0": [0, 0, 0, 34, 53, 53, 61, 66, 70, 70, 70, 74, 81, 94, 98, 103, 110, 126, 130, 130, 144, 152, 159, 170, 171, 177, 183, 195, 199, 199, 215, 218, 222, 229, 232, 245, 249, 251, 253, 263, 283, 286, 290, 300, 309, 310, 321, 323, 347, 366, 522, 522, 532, 535, 547, 547, 556, 569, 576, 594, 605, 607, 609, 616, 619, 647], "ζ = 1/4*": [16, 23, 31, 41, 51, 57, 62, 65, 67, 70, 72, 76, 87, 90, 102, 102, 107, 124, 131, 132, 137, 149, 159, 173, 176, 178, 182, 196, 199, 201, 216, 217, 221, 230, 235, 247, 248, 250, 254, 264, 274, 286, 293, 300, 308, 309, 319, 321, 351, 365, 522, 522, 533, 534, 548, 550, 556, 566, 578, 591, 603, 606, 609, 615, 620, 639], "ζ = 1/2": [31, 31, 39, 39, 57, 57, 64, 64, 69, 69, 77, 77, 86, 86, 103, 103, 115, 115, 131, 131, 140, 140, 167, 167, 180, 180, 187, 187, 204, 204, 214, 214, 228, 228, 241, 241, 253, 253, 258, 258, 275, 275, 300, 300, 307, 307, 319, 319, 359, 359, 522, 522, 534, 534, 552, 552, 559, 559, 584, 584, 604, 604, 611, 611, 626, 626]}, "(0, 0, ζ)": {"ζ = 0": [0, 0, 0, 34, 53, 54, 61, 66, 70, 70, 70, 77, 79, 94, 98, 104, 109, 125, 126, 130, 144, 152, 159, 170, 171, 180, 191, 197, 199, 200, 215, 217, 218, 226, 232, 245, 248, 251, 253, 263, 283, 286, 287, 290, 308, 316, 321, 323, 347, 350, 522, 522, 531, 537, 547, 547, 569, 574, 594, 598, 599, 607, 609, 614, 641, 647], "ζ = 1/4*": [13, 17, 20, 36, 47, 52, 60, 64, 65, 66, 72, 82, 85, 91, 102, 104, 114, 125, 126, 129, 137, 150, 163, 172, 174, 175, 189, 189, 200, 206, 213, 219, 219, 224, 236, 246, 246, 254, 254, 264, 273, 279, 296, 296, 307, 313, 321, 324, 347, 349, 523, 523, 531, 535, 548, 548, 571, 575, 589, 596, 603, 608, 609, 613, 642, 646], "ζ = 1/2": [24, 24, 33, 33, 44, 44, 57, 57, 65, 65, 81, 81, 91, 91, 100, 100, 123, 123, 125, 125, 143, 143, 168, 168, 178, 178, 182, 182, 204, 204, 218, 218, 220, 220, 241, 241, 251, 251, 260, 260, 271, 271, 302, 302, 307, 307, 323, 323, 348, 348, 523, 523, 532, 532, 549, 549, 574, 574, 590, 590, 607, 607, 611, 611, 644, 644]}}, "density_of_states": {"bin_width_cm-1": 40, "percent_of_modes": [3, 14, 10, 7, 10, 9, 10, 9, 4, 0, 0, 0, 0, 10, 6, 8, 0]}, "mean_frequency_cm-1": 273, "mean_frequency_by_element_cm-1": {"Zn": 180, "Au": 146, "F": 317}, "debye_temperature_of_the_mean_frequency_K": 524, "widest_gap_cm-1": 155, "branch_groups": [{"branches": 48, "range_cm-1": [0, 324], "kinetic_energy_percent": {"F": 66, "Au": 22, "Zn": 11}}, {"branches": 2, "range_cm-1": [347, 366], "kinetic_energy_percent": {"F": 72, "Zn": 25}}, {"branches": 16, "range_cm-1": [521, 649], "kinetic_energy_percent": {"F": 92}}], "zero_point_energy_meV_per_atom": 50.8, "vibrational_free_energy_meV_per_atom": {"50 K": 50, "100 K": 47, "200 K": 31, "298 K": 7, "600 K": -107, "1000 K": -314}, "vibrational_entropy_J_per_K_mol_atoms": {"50 K": 3.7, "100 K": 9.7, "200 K": 19.9, "298 K": 27.7, "600 K": 43.4, "1000 K": 55.8}, "isochoric_heat_capacity_J_per_K_mol_atoms": {"50 K": 5.9, "100 K": 11.6, "200 K": 17.9, "298 K": 20.8, "600 K": 23.7, "1000 K": 24.5}, "isochoric_specific_heat_at_298_K_J_per_g_K": 0.375, "mean_on_site_force_constant_N_per_m": {"Zn": 157, "Au": 559, "F": 152}, "rms_displacement_along_one_axis_at_298_K_Å": {"Zn": 0.112, "Au": 0.107, "F": 0.145}, "rms_displacement_along_one_axis_at_0_K_Å": {"Zn": 0.045, "Au": 0.035, "F": 0.068}, "rms_displacement_by_axis_at_298_K_Å": {"Zn": {"a": 0.102, "b": 0.129, "c": 0.104}, "Au": {"a": 0.104, "b": 0.113, "c": 0.104}, "F": {"a": 0.133, "b": 0.162, "c": 0.131}}}, "structure": {"cell": {"a": 5.517, "b": 5.509, "c": 10.777, "beta": 109.73}, "sites": [["Zn", "2a", 0, 0, 0], ["Au", "4e", 0.3673, 0.2057, 0.3367], ["F", "4e", 0.0674, 0.1004, 0.1914], ["F", "4e", 0.1657, 0.2052, 0.4561], ["F", "4e", 0.329, 0.6902, 0.5199], ["F", "4e", 0.4357, 0.7006, 0.2783]], "relaxed_in": "r²SCAN", "starting_structure": "a measured one from the Crystallography Open Database"}, "ground_state": {"method": "r²SCAN", "program": "dft", "energy_above_hull_meV_per_atom": 0, "magnetic_order": "none"}, "notes_on_the_results": {"notes": ["The zone's boundary is listed only where a wave doubles the cell. The softest mode there has 66% of its kinetic energy on Au and 27% on F, and moves the atoms mostly along b. F moves furthest.", "The remaining notes are on the crystal's structure and ground state.", "Learned potentials relaxed some other structures of this formula and put them higher, and DFT didn't calculate them, so one may still be lower."]}, "run_times": {"this_property": ["r²SCAN single point, 159 runs: from 14 s (22 atoms, 96 k-points) to 56 s (44 atoms, 48 k-points) on 16 vCPUs (AMD EPYC), summing to 97 min.", "r²SCAN DFPT permittivity and Born charges with their ground state (22 atoms, 48 k-points, further k-points of its own for the field's response): 40 s on 16 vCPUs (AMD EPYC).", "phonopy, phonon spectrum and thermal properties from given force constants (22 atoms): 6 s on 4 vCPUs (AMD EPYC).", "phonopy, phonon density of states from given force constants (22 atoms): 3 s on 4 vCPUs (AMD EPYC).", "phonopy, phonon dispersion from given force constants (22 atoms): 1 s on 4 vCPUs (AMD EPYC).", "Together these used 26 vCPU-hours."]}}